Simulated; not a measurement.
{"formula": "SrCrO4", "space_group": "P2_1/c", "property": "the band gap as a Kohn–Sham gap plus an explicit derivative discontinuity", "method": {"name": "the GLLB-SC potential, starting from the crystal as relaxed in r²SCAN", "program": "GPAW 26.7.0", "run_in": "GLLB-SC", "in_general": "Kuisma and colleagues' potential (2010) models exact exchange, and jumps when an electron is added. It runs self-consistently on the ground state's structure, in any antiferromagnetic order, without spin–orbit coupling. Against measured gaps (Tran and Blaha's list, 2017), at measured cells, ours err by 0.35 eV without bias for 29 common s–p semiconductors. They average 0.8 eV too high for 19 wide-gap insulators, and 0.9 too low for four copper(I) compounds. GPAW gives the levels and the discontinuity, and our own scripts find the band edges. Any check in JDFTx uses pseudopotentials from an atomic solver of our own, since it can't read GPAW's files."}, "structure": {"cell": {"a": 6.734, "b": 7.392, "c": 8.595, "beta": 126.57}, "sites": [["Sr", "4e", 0.1709, 0.1578, 0.2731], ["Cr", "4e", 0.3119, 0.6652, 0.1971], ["O", "4e", 0.1199, 0.6618, 0.6197], ["O", "4e", 0.2003, 0.5046, 0.2568], ["O", "4e", 0.33, 0.6019, 0.0238], ["O", "4e", 0.4071, 0.2202, 0.1217]], "relaxed_in": "r²SCAN", "starting_structure": "a measured one from the Crystallography Open Database"}, "values": {"band_gap_in_GLLB-SC_in_eV": 4.06, "excess_of_the_least_direct_gap_over_the_band_gap_in_GLLB-SC_in_eV": 0.02}, "notes_on_the_results": {"notes": ["Band gap in GLLB-SC, by GPAW, on the structure that r²SCAN gave: 4.06 eV, indirect, from the zone-boundary point k = (0.5, 0, 0) to a point near k = (0, 0, 0.33). The least direct gap is 4.09 eV, at a point near k = (0.5, 0.09, 0). Here k is in the reciprocal axes of the conventional cell.", "The Kohn–Sham levels lie 3.22 eV apart, and the derivative discontinuity raises the empty ones by 0.84 eV.", "Band gap in r²SCAN itself, by our DFT code in the ground state: 3.12 eV, indirect, from the zone-boundary point k = (0.5, 0, 0) to a point near k = (0.1, 0.17, 0.13)."]}, "run_times": {"this_calculation": ["GPAW, GLLB-SC ground state and band-edge search (24 atoms, 36 k-points): 22 min on 16 vCPUs (AMD EPYC)."]}}